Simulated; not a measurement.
{"formula": "Tl3Y2PuSe6", "space_group": "C2/m", "property": "Bader charges", "method": {"name": "r²SCAN+rVV10, with Bader's analysis of the density", "program": "our DFT code", "known_error": "In our tests on over 100 crystals, our DFT code's and VASP's mean charges of an element differed by 0.01 e in the median, and by about 0.3 e at most, in perchlorates, where our DFT code's match a calculation with all the electrons."}, "notes": ["A Bader charge is not an oxidation state: in a salt it's usually smaller, and in an alloy it also counts how the atoms share the space.", "Our own script averages the atoms' charges, and gives any maximum of the density on a bond between two like atoms of a non-metal or metalloid to those atoms.", "The values leave out spin–orbit coupling.", "The remaining notes are on the crystal's structure and ground state.", "A partly filled 5f shell has several states in r²SCAN, and a calculation can end in one that is up to 0.1 eV per atom above the lowest, with another gap and another ranking of the magnetic orders.", "r²SCAN puts the filled 5f levels of plutonium too high and the empty ones too low, so the real gap may be much wider than r²SCAN's.", "r²SCAN+rVV10 can choose the wrong magnetic order, or give one to a crystal that really has none."], "caution": "The crystal's structure or ground state is in some doubt; see the notes after the results.", "values": {"mean_charges_e": {"Tl": 0.57, "Y": 1.95, "Pu": 1.72, "Se": -1.22}, "mean_basin_volumes_Å3": {"Tl": 30.7, "Y": 15.4, "Pu": 21.5, "Se": 33.9}}, "structure": {"cell": {"a": 7.257, "b": 12.516, "c": 8.029, "beta": 107.43}, "sites": [["Tl", "2a", 0, 0, 0], ["Tl", "4g", 0, 0.3342, 0], ["Y", "4h", 0, 0.1667, 0.5], ["Pu", "2d", 0, 0.5, 0.5], ["Se", "4i", 0.2298, 0, 0.7063], ["Se", "8j", 0.2385, 0.3309, 0.7075]], "relaxed_in": "r²SCAN+rVV10", "starting_structure": "a calculated one from the Alexandria database"}, "ground_state": {"method": "r²SCAN+rVV10", "program": "our DFT code", "energy_above_hull_meV_per_atom": 0, "magnetic_order": "ferromagnetic", "kind_of_order_is_decided_in_this_method": false}, "notes_on_the_results": {"notes": ["The remaining notes are on the crystal's structure and ground state.", "The ground state's moments on plutonium are the spins alone, without the orbital moments that spin–orbit coupling brings. The real moments on plutonium, and their order, may be quite different, or they may vanish.", "The magnetic order is undecided, since the lowest states are too close to rank with confidence."]}, "run_times": {"this_property": ["Our DFT code, r²SCAN+rVV10 single point with Bader charges (12 atoms, 128 k-points, spin-polarised): 2.9 min on 16 vCPUs (Intel Xeon)."]}}